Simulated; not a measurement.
{"film": "amorphous In–Ga–Zn oxide (In:Ga:Zn = 2:1:1)", "defect": "one H in an oxygen vacancy", "method": "Plane-wave PAW DFT in VASP 6.6.1, with the potentials In_d, Ga_d_GW, Zn, O and H, at 450 eV, in a periodic amorphous cell of about 72 metal atoms, made self-consistent at the one k-point (¼, ¼, ¼). Each run begins with a rough one in PBEsol, which in a charged cell gives a BRMIX warning, as it starts from neutral atoms. Every run is a single point at a structure that r²SCAN relaxed in our DFT code, in a cell that a learned potential had quenched. A defect's structure is a minimum from a search about one site. It needn't be the lowest there, nor its charge the stable one. The cell has one defect for about 100 O, and a uniform background cancels any charge. Its O are matched to the perfect film's by the least movement, which also names any vacant site, and a distance from the defect is from the nearest of that site and its H. r²SCAN and LAK are meta-GGAs, and HSE06 is a screened hybrid. A quadrupole coupling, as NMR sees it, is C_Q = eQV_zz/h, where V_zz is the largest principal value in size of the electric field gradient at the nucleus, with the atoms at rest and no spin. η is that tensor's asymmetry, from 0 to 1, and near 1 the sign of C_Q means little. Q is 2.85783 for ²H, −25.58 for ¹⁷O, 772 for ¹¹⁵In, 107 for ⁷¹Ga and 122 for ⁶⁷Zn, in mb (Pyykkö, Mol. Phys. 116, 1328, 2018), the last good to 8%. The cores are frozen, so their polarisation is left out. The atoms described are any H, any hydroxyl's O, the nearest metal to any H on metal and, where electrons are trapped, the nearby metal or pair of metals whose spheres gain most s electrons in r²SCAN. Beside an H, those must also match the metals that hold the electrons in our DFT code. If that leaves no O or no metal, the most changed one is added, which is that within 4 Å whose 1s level the defect moves most, up or down. In, Ga and Zn count as bonded to O within 2.65, 2.35 and 2.5 Å, and to H within 2.45, 2.2 and 2.25, and H to O within 1.3.", "film's_making": "The film is modelled by 8 cubic, periodic and stoichiometric cells of 171 atoms, with no surface and no hydrogen of their own. A learned potential cooled each from a melt, at 10 K/ps from 1,900 to 700 K, at no pressure. r²SCAN relaxed the cells to zero pressure, though a cube keeps a shear stress of about 1 GPa, and aged them: it put a vacancy (neutral, and +2) or a proton at each O, or a hydride beside each metal atom, relaxed, undid that and relaxed again, and kept any form that was over 0.04 eV lower with no O–O or metal–metal bond. A wider search can still find lower ones. A sputtered or ALD film isn't made so, and its structure may differ.", "known_errors": "Against PySCF's r²SCAN with all electrons in 11 small molecules, the gradients at In, Ga and Zn were on average 10 to 12% too small with the usual potentials, and 2 to 4% with semicore ones, which free the next s and p shells. With either they were about 4% too small at O, and 3% too large at H. In four cells of amorphous InGaZnO₄, semicore potentials raised In's by 10%, Ga's by 9% and Zn's by 4%. No value here is corrected for that. In five defects' cells with the usual potentials, a cutoff of 600 eV or four k-points moved an element's in r²SCAN by under 1% on average. No larger cell was tried, and no second code has repeated a film.", "lab_check": "Against seven measured couplings of Zn, Ga and O in crystalline oxides and hydroxides, r²SCAN's median miss was 20%, which misses our bar of 15%, LAK's 20% and HSE06's 18%. r²SCAN's were 20 to 26% too small at three Ga, 43% at the one Zn, and up to 17% too large at three O. With semicore potentials, which we tried afterwards, its median miss was 18%. We found none at In or H, or in a film.", "series": "Quadrupole couplings: single H atoms in oxygen vacancies in amorphous In–Ga–Zn oxide (In:Ga:Zn = 2:1:1)", "cell": {"name": "cell 8, site 147", "atoms_with_no_defect": "In36 Ga18 Zn18 O99", "side_Å": 12.94, "film's_density_g/cm³": 6.1}, "charge": "+1", "hydrogen_is": "H on metal", "metals_about_the_vacant_site_in_the_perfect_film": "InGa2Zn", "atoms_within_4_Å_of_the_defect_or_described_below,_by_their_numbers_in_this_cell,_xyz_in_Å": "the vacant site: 0.02 -0.14 0.15; H 170: 0.00 0.00 0.00; Ga 45: 1.09 0.36 1.46; Zn 65: -1.62 -0.34 0.80; In 14: 0.50 1.45 -1.24; O 90: -0.63 0.60 2.30; O 121: 2.52 -0.35 0.47; O 74: 1.32 2.15 0.66; O 101: -1.88 -1.58 -1.10; O 155: -0.73 0.56 -2.66; O 122: -1.42 -2.26 1.38; Ga 47: 0.00 -3.08 0.39; O 168: 0.66 -2.79 -1.29; O 118: -1.48 2.86 -0.20; O 106: -3.22 0.41 -0.05; O 110: 1.82 -0.45 2.99; O 105: 2.36 0.94 -2.24; O 91: 1.46 -3.01 1.44; In 1: -2.75 0.00 -2.32; In 34: -0.87 -2.46 -2.71; In 7: -0.06 3.70 1.15; In 28: 3.23 -1.86 1.74; O 150: 0.34 3.17 -2.41", "nuclei": [{"nucleus": "²H of atom 170", "is": "an H on metal", "neighbours_(and_how_many_O_each_metal_has)": "Zn at 1.84 Å (4 O), Ga at 1.86 Å (4 O), In at 1.97 Å (5 O); nearest O at 2.46 and 2.58 Å", "C_Q_MHz": {"r²SCAN": -0.033, "LAK": -0.035, "HSE06": -0.035}, "η": {"r²SCAN": 0.64, "LAK": 0.64, "HSE06": 0.62}}, {"nucleus": "¹⁷O of atom 91", "is": "the most changed O within 4 Å", "neighbours_(and_how_many_O_each_metal_has)": "Ga at 1.80 Å (4 O), Ga at 1.89 Å (5 O), In at 2.13 Å (6 O)", "from_the_defect_Å": 3.46, "in_the_perfect_film": "Ga at 1.85 Å (4 O), Ga at 1.89 Å (5 O), In at 2.36 Å (6 O), In at 2.39 Å (6 O)", "moved_from_there_Å": 0.83, "in_the_perfect_film_in_r²SCAN": {"C_Q_MHz": -3.05, "η": 0.55}, "C_Q_MHz": {"r²SCAN": 4.41, "LAK": 4.1, "HSE06": 4.63}, "η": {"r²SCAN": 0.59, "LAK": 0.61, "HSE06": 0.57}}, {"nucleus": "⁶⁷Zn of atom 65", "is": "the nearest metal to an H on metal", "neighbours": "O at 1.96, 2.02, 2.03 and 2.29 Å; H at 1.84 Å; nearest metal Ga at 2.88 Å", "from_the_defect_Å": 1.77, "in_the_perfect_film": "O at 1.92, 1.95, 1.97 and 2.10 Å; nearest metal Ga at 2.85 Å", "moved_from_there_Å": 0.51, "in_the_perfect_film_in_r²SCAN": {"C_Q_MHz": 26.7, "η": 0.36}, "C_Q_MHz": {"r²SCAN": 21.3, "LAK": 21.5, "HSE06": 21.3}, "η": {"r²SCAN": 0.65, "LAK": 0.65, "HSE06": 0.69}}], "other_atoms_within_4_Å": {"columns": "the atom (and its neighbours), its distance from the defect in Å, C_Q in MHz in the perfect film in r²SCAN, the same here in r²SCAN, LAK and HSE06, and η here in r²SCAN", "rows": ["Ga 45 (4 O and 1 H, was 5 O) 1.77 -21.6 32.6 32.8 33.8 0.35", "In 14 (5 O and 1 H, was 6 O) 1.97 233 224 223 233 0.31", "O 90 (Ga2Zn, was Ga2Zn2) 2.37 -3.05 5.05 4.77 5.23 0.63", "O 121 (In2Ga) 2.53 4.60 -4.61 -4.36 4.84 0.97", "O 74 (In3Ga) 2.61 -2.04 1.67 1.61 1.74 0.90", "O 101 (In3Zn, was In3Ga) 2.69 2.65 2.83 2.67 2.97 0.60", "O 155 (In3) 2.81 -3.00 -2.54 -2.37 -2.70 0.90", "O 122 (In2GaZn) 2.84 1.65 2.24 2.11 2.27 0.60", "Ga 47 (4 O, was 5 O) 2.95 -16.5 19.9 19.9 20.7 0.53", "O 168 (In2Ga, was In3Ga) 3.08 2.00 5.60 5.21 5.86 0.32", "O 118 (In4) 3.23 2.05 2.03 1.82 2.23 0.72", "O 106 (In2GaZn) 3.24 -1.60 1.92 1.76 1.98 0.84", "O 110 (In3Ga) 3.38 -4.43 -3.75 -3.63 -3.82 0.94", "O 105 (In4) 3.39 2.85 2.91 2.80 3.00 0.71", "In 1 (6 O) 3.60 -216 -152 -151 -161 0.83", "In 34 (5 O) 3.77 185 225 222 237 0.19", "In 7 (5 O) 3.88 -221 -221 -219 -233 0.49", "In 28 (6 O) 3.97 360 138 137 144 0.48", "O 150 (In4) 4.00 -2.25 -2.12 -1.97 -2.26 0.38"]}, "run_times": ["r²SCAN ground state, with core levels and field gradients, in VASP, 2 runs (171 atoms): 374 to 1,074 s each on 16 vCPUs (AMD EPYC, Intel Xeon).", "LAK ground state, with core levels and field gradients, in VASP (171 atoms): 1,401 s on 16 vCPUs (AMD EPYC).", "HSE06 ground state, with core levels and field gradients, in VASP (171 atoms): 4,627 s on 16 vCPUs (AMD EPYC)."]}